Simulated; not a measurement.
{"formula": "HfZn3", "space_group": "Cmcm", "property": "relaxed structure and formation energy", "method": {"name": "r²SCAN", "program": "dft", "known_error": "On alloys and other crystals with few anions or none in our tests, it missed measured formation enthalpies by 0.05 eV per atom and volumes by 1.5% on average. Its competing phases and elements may have used any of our builds. Put on one zero, their energies agreed within 0.13 meV per atom in nine of ten, but about one magnetic run in fifty ended in another state."}, "notes": ["A learned potential took the relaxation's first steps, and DFT finished it. No distortion of lower symmetry was looked for, except any that an order of spins or orbitals brings, so the crystal may be unstable against one.", "The values with spin–orbit coupling rest on a further run, with no atom moved. All the others leave it out.", "The hull is built from a list of measured and predicted phases of these elements, in the same method. Most of those were relaxed by a learned potential and then loosely by DFT, which in a few left the potential's cell as it was.", "In our tests the cohesive energies of 22 transition metals missed by 0.4 eV per atom on average, and a compound carries its elements' errors in proportion.", "The states at the Fermi level are averaged over about 0.1 eV.", "A label such as Zn1 counts that element's sites, in the structure's order.", "The formation energy is relative to hcp Hf and hcp Zn."], "values": {"formation_energy_eV_per_atom": -0.237, "energy_above_hull_meV_per_atom": 5, "cohesive_energy_eV_per_atom": 2.93, "band_gap_eV": 0.0, "states_at_fermi_level_per_eV_per_atom": 0.34, "unenhanced_sommerfeld_coefficient_mJ_per_K2_per_mol_of_atoms": 0.8, "density_g_per_cm3": 9.91, "volume_Å3_per_atom": 15.7, "magnetic_order": "none", "formation_energy_with_spin_orbit_eV_per_atom": -0.236, "band_gap_with_spin_orbit_eV": 0.0, "states_at_fermi_level_with_spin_orbit_per_eV_per_atom": 0.34, "dimensions_of_bonding": 3, "is_polar": false, "nearest_neighbours_Å": {"Zn–Zn": 2.61, "Hf–Zn": 2.79}, "neighbours": {"Hf": "12 Zn at 2.79 to 3.05 Å and 2 Hf at 3.48 Å", "Zn1": "8 Zn (4 at 2.63, 2 at 2.84 and 2 at 2.88 Å) and 4 Hf (2 at 2.79 and 2 at 3.05 Å) [anticuboctahedron]", "Zn2": "7 Zn at 2.61 to 2.88 Å and 4 Hf (2 at 2.80, 1 at 2.83 and 1 at 2.90 Å)"}, "lowest_mixture_of_other_formulas": [{"formula": "Hf6Zn23", "space_group": "Fm-3m", "share_of_atoms": 0.659, "formation_energy_eV_per_atom": -0.219, "structure_is_from": "Alexandria"}, {"formula": "HfZn2", "space_group": "Fd-3m", "share_of_atoms": 0.341, "formation_energy_eV_per_atom": -0.288, "structure_is_from": "the Materials Project"}], "energy_above_that_mixture_meV_per_atom": 5}, "structure": {"cell": {"a": 6.081, "b": 9.642, "c": 4.284}, "sites": [["Hf", "4c", 0, 0.1423, 0.25], ["Zn", "4c", 0, 0.6718, 0.25], ["Zn", "8g", 0.2147, 0.4108, 0.25]], "relaxed_in": "r²SCAN", "before_relaxation": {"source": "a calculated one from the Open Quantum Materials Database", "space_group": "Cmcm", "cell": {"a": 6.132, "b": 9.642, "c": 4.324}, "sites": [["Hf", "4c", 0, 0.1382, 0.25], ["Zn", "4c", 0, 0.675, 0.25], ["Zn", "8g", 0.2138, 0.4083, 0.25]]}}, "notes_on_the_results": {"notes": ["Another structure of this formula, one from the Materials Project in space group P6_3/mmc, lies 3 meV per atom above the crystal, which counts as a tie, and has nearly the same volume.", "No lower state came from starting with parallel or opposed spins."]}, "run_times": {"relaxation_and_ground_state": ["The learned potential PET-MAD, first guess at the structure, which DFT may not use (8 atoms): 12 s on 4 vCPUs (AMD EPYC).", "r²SCAN single point, 7 runs (8 atoms): from 8 s (72 k-points, spin-polarised) to 40 s (252 k-points, spin-polarised, light settings) on 4 vCPUs (AMD EPYC), summing to 2.0 min.", "r²SCAN single point, 4 runs (16 atoms, spin-polarised, light settings): from 8 s (126 k-points) to 15 s (128 k-points) on 16 vCPUs (AMD EPYC), summing to 47 s.", "r²SCAN relaxation, 2 runs (8 atoms): 10 s (300 k-points, 6 steps) and 17 s (672 k-points, 7 steps) on 16 vCPUs (AMD EPYC).", "r²SCAN single point with band energies (8 atoms, 360 k-points, bands at 297 k-points): 11 s on 16 vCPUs (AMD EPYC).", "r²SCAN single point with density of states (8 atoms, 175 k-points, 1,400-point k-mesh for the density of states): 7 s on 16 vCPUs (AMD EPYC).", "r²SCAN+SOC single point with density of states (8 atoms, 175 k-points, 1,400-point k-mesh for the density of states): 23 s on 16 vCPUs (AMD EPYC).", "Together these used 40 vCPU-minutes."]}}